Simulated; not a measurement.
{"formula": "TeO2", "space_group": "Pnma", "property": "Bader charges", "method": {"name": "r²SCAN+rVV10, with Bader's analysis of the density", "program": "our DFT code", "known_error": "In our tests on over 100 crystals, our DFT code's and VASP's mean charges of an element differed by 0.01 e in the median, and by about 0.3 e at most, in perchlorates, where our DFT code's match a calculation with all the electrons."}, "notes": ["A Bader charge is not an oxidation state: in a salt it's usually smaller, and in an alloy it also counts how the atoms share the space.", "Our own script averages the atoms' charges, and gives any maximum of the density on a bond between two like atoms of a non-metal or metalloid to those atoms.", "The values leave out spin–orbit coupling.", "The remaining notes are on the crystal's structure and ground state.", "The gap in r²SCAN+rVV10 is typically 20 to 30% too narrow, by our tests."], "values": {"mean_charges_e": {"Te": 2.41, "O": -1.21}, "mean_basin_volumes_Å3": {"Te": 16.4, "O": 13.0}}, "structure": {"cell": {"a": 5.367, "b": 3.901, "c": 8.111}, "sites": [["Te", "4c", 0.2408, 0.25, 0.0697], ["O", "4c", 0.3827, 0.25, 0.5123], ["O", "4c", 0.4177, 0.25, 0.875]], "relaxed_in": "r²SCAN+rVV10", "starting_structure": "a calculated one from the Alexandria database"}, "ground_state": {"method": "r²SCAN+rVV10", "program": "our DFT code", "energy_above_hull_meV_per_atom": 69, "magnetic_order": "none"}, "notes_on_the_results": {"notes": ["The remaining notes are on the crystal's structure and ground state.", "The crystal lies 69 meV per atom above another structure of this formula, a measured one (COD 1530871) in space group P4_32_12, whose strongest bonds, judged by their lengths, form a three-dimensional network."]}, "run_times": {"this_property": ["Our DFT code, r²SCAN+rVV10 single point with Bader charges (12 atoms, 210 k-points): 20 s on 4 vCPUs (AMD EPYC)."]}}